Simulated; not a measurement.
{"formula": "YAcCo4B4", "space_group": "P4/mmm", "property": "orbital make-up of the electronic states", "method": {"name": "r²SCAN, with Löwdin's projections of the states", "program": "our DFT code", "known_error": "In our tests on 61 crystals, our DFT code and VASP agreed within 0.05 eV on a centre and 1 point on a share nine times in ten, but another choice of orbitals often changes a share by 10 to 60% of itself, and typically moves a centre by 0.1 eV, or by 0.3 for an early metal's d and 0.7 for a metal's p."}, "notes": ["Our DFT code projects the states on free atoms' orbitals, made orthogonal by Löwdin's method, and our own script averages over energy, so counts and shares are approximate.", "A shell's centre is the mean energy of the middle 80% of its filled states, over all its element's atoms, and its marks are the means around their 10% and 90% points. Its count includes its share of the bonds, so a formally empty shell has one too.", "Energies are from the Fermi level, and states are counted down to −12 eV, or −17 for Y 4d, Ac 6d and B 2p. A shell may have gaps between its marks, so its centre is a mean and needn't be a level. Weight in a distant band can pull a mark far out, and the centre too.", "Densities of states are of both spins, and are converged to about 5%, except beside narrow peaks and in dips. Those at the Fermi level are averaged over about 0.1 eV, so beside a steep edge they take in its tail.", "The rest of the states lies in shells that aren't named, such as most elements' outer s, or in no orbital, as between the atoms. Most metals' empty p shells aren't projected on, so their neighbours' counts and shares take in part of that weight.", "The d shells of Y and Ac are wide enough to take in part of the neighbours' states, so their weight in the filled states and at the Fermi level can be too high.", "The f shell of Ac is empty in the free atom, so its count is mixed in from other states, and its weight in the filled states and at the Fermi level depends much on the projection.", "The values leave out spin–orbit coupling.", "The remaining notes are on the crystal's structure and ground state.", "r²SCAN puts the magnetic metals Cr, Fe and Co too low in energy beside many of their compounds, so one that has been made can seem unstable, most of all where that element is among its competing phases."], "values": {"filled_shells": {"Y 4d": {"electrons_per_atom": 2.0, "centre_eV": -3.33, "lower_mark_eV": -8.0, "upper_mark_eV": -0.6}, "Ac 6d": {"electrons_per_atom": 2.2, "centre_eV": -3.3, "lower_mark_eV": -9.7, "upper_mark_eV": -0.5}, "Ac 5f": {"electrons_per_atom": 0.4, "centre_eV": -3.45, "lower_mark_eV": -8.0, "upper_mark_eV": -0.5}, "Co 3d": {"electrons_per_atom": 7.8, "centre_eV": -2.38, "lower_mark_eV": -4.6, "upper_mark_eV": -0.9}, "B 2p": {"electrons_per_atom": 2.5, "centre_eV": -3.49, "lower_mark_eV": -6.0, "upper_mark_eV": -1.6}}, "states_at_the_fermi_level_per_eV_per_atom": 0.38, "mean_states_per_eV_per_atom_in_ranges_from_the_fermi_level": {"−1.5 to 0 eV": 0.78, "−0.3 to 0 eV": 0.36, "0 to 0.3 eV": 0.31, "0 to 1.5 eV": 0.56}, "shares_at_the_fermi_level_percent": {"Co 3d": 46, "B 2p": 17, "Ac 6d": 14, "Y 4d": 11, "Ac 5f": 4, "the rest": 8}, "states_at_the_fermi_level_per_eV_per_atom_of_its_element": {"Y 4d": 0.43, "Ac 6d": 0.54, "Ac 5f": 0.14, "Co 3d": 0.44, "B 2p": 0.16}}, "structure": {"cell": {"a": 3.572, "c": 10.08}, "sites": [["Y", "1a", 0, 0, 0], ["Ac", "1d", 0.5, 0.5, 0.5], ["Co", "4i", 0, 0.5, 0.2302], ["B", "2g", 0, 0, 0.3135], ["B", "2h", 0.5, 0.5, 0.1439]], "relaxed_in": "r²SCAN", "starting_structure": "a guess, made by putting other elements into another crystal's structure, and relaxing or resizing it with learned potentials"}, "ground_state": {"method": "r²SCAN", "program": "our DFT code", "energy_above_hull_meV_per_atom": 3, "magnetic_order": "none"}, "notes_on_the_results": {"notes": ["Within 1.5 eV of the Fermi level the density of states, per eV and atom and averaged over about 0.1 eV, is highest (1.58) at −1.00 eV. It stays above half of that from −2.03 to −0.83 eV, which reaches beyond those 1.5 eV. Within 1.5 eV of the Fermi level it is lowest (0.28) at +0.20 eV."]}, "run_times": {"this_property": ["Our DFT code, r²SCAN single point with density of states (10 atoms, 400 k-points, 2,268-point k-mesh for the density of states): 16 s on 16 vCPUs (AMD EPYC)."]}}